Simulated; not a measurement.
{"formula": "La8CoZn2", "space_group": "C2/m", "property": "Bader charges", "method": {"name": "r²SCAN, with Bader's analysis of the density", "program": "our DFT code", "known_error": "In our tests on over 100 crystals, our DFT code's and VASP's mean charges of an element differed by 0.01 e in the median, and by about 0.3 e at most, in perchlorates, where our DFT code's match a calculation with all the electrons."}, "notes": ["Sites are numbered by element in the order of the structure's list, and are given only where an element's atoms differ by 0.05 e or more.", "A Bader charge is not an oxidation state: in a salt it's usually smaller, and in an alloy it also counts how the atoms share the space.", "Our own script averages the atoms' charges, and gives any maximum of the density on a bond between two like atoms of a non-metal or metalloid to those atoms.", "Electrons between the atoms, as in an electride, count as an atom's unless the density has a maximum there.", "The remaining notes are on the crystal's structure and ground state.", "r²SCAN puts the magnetic metals Cr, Fe and Co too low in energy beside many of their compounds, so one that has been made can seem unstable, most of all where that element is among its competing phases.", "r²SCAN can give a metal moments that are too large, or that the real one lacks, and can choose the wrong order."], "structure": {"cell": {"a": 18.698, "b": 5.259, "c": 6.904, "beta": 101.78}, "sites": [["La", "4i", 0.088, 0, 0.4385], ["La", "4i", 0.1579, 0, 0.9534], ["La", "4i", 0.2976, 0, 0.6953], ["La", "4i", 0.4738, 0, 0.2008], ["Co", "2a", 0, 0, 0], ["Zn", "4i", 0.3085, 0, 0.2624]], "relaxed_in": "r²SCAN", "starting_structure": "a calculated one from the Alexandria database"}, "values": {"mean_charges_e": {"La": 0.62, "Co": -1.76, "Zn": -1.59}, "charges_of_unlike_sites_e": {"La1": 0.46, "La2": 0.72, "La3": 0.72, "La4": 0.58}, "mean_basin_volumes_Å3": {"La": 30.2, "Co": 29.2, "Zn": 30.9}}, "ground_state": {"method": "r²SCAN", "program": "our DFT code", "energy_above_hull_meV_per_atom": 45, "magnetic_order": "antiferromagnetic"}, "run_times": {"this_property": ["Our DFT code, r²SCAN single point with Bader charges (22 atoms, 144 k-points, spin-polarised): 1.9 min on 16 vCPUs (AMD EPYC)."]}}